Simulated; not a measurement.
{"formula": "ScIrPtSn", "space_group": "F-43m", "property": "Mössbauer parameters", "of": {"nucleus": "193Ir"}, "method": {"name": "r²SCAN", "program": "dft", "known_error": "In our tests its isomer shifts missed 7 measured ones by 0.12 mm/s on average, of a range of 2.5, but none was in an alloy."}, "notes": ["The parameters are for atoms at rest. They are calculated with harder PAW data than usual. Velocities are for the γ ray of 73 keV.", "The isomer shift is against Ir metal, from the density at the nucleus by a straight line that is fitted to the measured shifts of 7 sites. So few sites make the known error itself unsure, and five of them are complex ions, which we calculated in salts of our own choice.", "The values leave out spin–orbit coupling."], "values": {"sites": {"Ir": {"isomer_shift_mm_per_s": -0.16, "quadrupole_splitting_mm_per_s": 0}}}, "structure": {"cell": {"a": 6.504}, "sites": [["Sc", "4a", 0, 0, 0], ["Ir", "4c", 0.25, 0.25, 0.25], ["Pt", "4d", 0.75, 0.75, 0.75], ["Sn", "4b", 0.5, 0.5, 0.5]], "relaxed_in": "r²SCAN", "starting_structure": "a calculated one from the Alexandria database"}, "ground_state": {"method": "r²SCAN", "program": "dft", "energy_above_hull_meV_per_atom": 149, "magnetic_order": "none"}, "notes_on_the_results": {"notes": ["By Löwdin's projections, Ir's d orbitals hold 8.27 electrons. These counts move charge from anions to cations, so they compare only between sites with like neighbours, and to about 0.03 electron."]}, "run_times": {"this_property": ["r²SCAN single point with electric field gradients, 2 runs (4 atoms, 800 eV cutoff): 67 s (18×18×18 k-mesh) and 2.0 min (24×24×24 k-mesh) on 4 vCPUs (Intel Xeon).", "r²SCAN single point (4 atoms, 15×15×15 k-mesh): 26 s on 4 vCPUs (Intel Xeon).", "Together these used 14 vCPU-minutes."]}}